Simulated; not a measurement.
{"title": "H₂O forming from OH and a neighbouring OH, on bare NiO(100) (after 2 HF)", "sort": "an anion's removal by a neighbour's proton", "process": "chemical etching, by neutral molecules or atoms in a vacuum, with no ions, light or solvent", "equation": "*OH + *OH → *O + H₂O(g)", "notation": "A star marks an atom that is bound to the rest of the solid, a dot a dangling bond, and (g) one molecule or atom in the gas.", "surface": "bare NiO(100). The surface had already been through *Ni + *O + HF(g) → *Ni–F + *O–H. Then came *Ni + *O + HF(g) → *Ni–F + *O–H. Each earlier step gave the lowest such product that a search found, whatever its barrier. Their halogens were then tried in other places nearby, which gave the lower form from which the energies count. Paths were sought from the form before that move.", "series": [{"series": "An anion takes a neighbour's proton and leaves (the earlier steps: 2 × HF)", "what_changes": "the surface and its site", "here": "bare NiO(100); OH"}], "method": {"slab": "The slab was cut from the bulk crystal, with 3 planes, of which the lowest is held. Its (111) planes of Ni have opposed moments, and the lattice is cubic, at that state's relaxed volume. Its back is bare and relaxed. For this record DFT relaxed all but the 32 held atoms of the slab's 100 (Ni₄₈H₂O₄₈F₂), in a periodic cell of 11.74 by 11.74 Å at 90° (1.38 nm²) that is 20 Å high.", "dft": "Plane-wave PAW DFT, with a cutoff of 570 eV (around which the plane waves fade out), the Γ point alone, Gaussian smearing of 0.01 eV and a dipole correction. Each gas is one molecule in a box, at the same cutoff. Structures were converged on r²SCAN+rVV10's own forces, to 0.03 eV/Å unless a doubt says otherwise, by our optimiser, in which a learned potential only chooses the next point. Each energy is then a single point with a search for lower electronic states, magnetic ones included. The values in HSE06-D3(BJ), rev-vdW-DF2, RPBE and ωB97M-V are such single points on r²SCAN+rVV10's structures, and not those methods' own minima or saddles. RPBE has no dispersion term, so can put a state that dispersion binds, as it does a large adsorbed molecule, far too high.", "search": "Paths were searched with the potential PET-MAD (PET-MAD-S 1.6, learned from r²SCAN without spin), with D3(BJ) added. From 2 choices of reacting atoms it relaxed 289 poses with the bonds half made, tried to climb from 12 of them to saddles, and drove the bonds from 30 other starts, and found 13 paths, repeats included. One of the lowest paths was then tried in DFT. A path, or another reaction altogether, may exist. Beside those counts, a second search from 25 new starts, with another learned potential, offered DFT no further path. The lowest product was also sought by a second search, from new starts.", "zero_point_terms": "They are harmonic, from the vibrations of 19 atoms at and around the reacting bonds, with all the others held."}, "known_errors": ["This sort of step hasn't been checked against measurements. Where 17 saddles from the same search were set against experiments, mostly for small molecules on silicon and metals, r²SCAN+rVV10's energy from the gas was off by 0.38 eV on average (70% of their mean size), and too low in 16.", "In a random 44 steps with a whole barrier, a harder search from another seed moved that by a mean 0.04 eV (3%), and lowered no highest saddle by over 0.05 eV, but in two it found only a barrier 0.3 or 0.5 eV (5 or 48%) higher. Of eight with a partial or stray path, it lowered one by 1.05 eV (75% of those barriers' mean). Of 11 with no barrier, it gave a saddle in one. ", "Energies are electronic ones, extrapolated to no smearing, with no zero-point, thermal or entropy terms and no spin–orbit coupling. They hold for this slab and coverage, and the slab's size wasn't varied for this case.", "A surface that earlier steps prepared may not be in its lowest form. "], "doubts": ["No Hubbard U is applied to Ni.", "Some of these results are doubtful; see the notes after them."], "reacting_bonds": {"mechanism_searched": "A proton moves from OH to OH, which leaves as H₂O.", "where_the_product's_search_began": "directly", "bonds_to_form": ["O82–H98"], "bonds_to_break": ["O81–H98"], "bonds_free_to_break_or_stay": ["O82–Ni66", "O82–Ni67", "O82–Ni75"]}, "outcome": "No path for this step was found, so the barrier is unknown. The search ended thus: “It reacted in another way first.” The product is the lowest that a separate search with the potential found, relaxed by DFT. That was the first search's, and a lower one was then found.", "values": [{"quantity": "barrier", "definition": "No path was found.", "eV": null}, {"quantity": "reaction energy", "definition": "The energy of the products apart less that of the surface before the step. It's negative where the step releases energy.", "eV": {"r²SCAN+rVV10": 1.25, "HSE06-D3(BJ)": 1.21, "rev-vdW-DF2": 1.28, "RPBE": 0.77, "ωB97M-V": 0.98}, "agreement": "The slab's 4 methods with dispersion agree on the sign, and span 0.30 eV, or 24% of r²SCAN+rVV10's value. RPBE, without dispersion, has the same sign as r²SCAN+rVV10.", "zero_point_term_to_add_eV": {"r²SCAN+rVV10": -0.14}}, {"quantity": "reaction energy to the lowest product found", "definition": "The same equation's energy, to the lowest product of a separate search over sites and conformers, which a learned potential proposed and DFT relaxed. No path to that product was calculated. This case's series take this value. Its route or site: directly. In it Ni33 is bonded to O17, O58, O50, O57, O49 and F97; Ni66 is bonded to O94, O82, O50, O93 and F97; Ni73 is bonded to O92, O89, O57, O84 and F97; Ni74 is bonded to F99, O90, O89, O82 and O58; O82 is bonded to Ni34, Ni67, Ni66, Ni75 and Ni74. The lowest product also has Ni33–F97, O50–Ni66, Ni65–F97, Ni73–F97 and Ni74–F99 formed, and Ni66–F99 and Ni78–F97 parted, which its energy includes.", "eV": {"r²SCAN+rVV10": 1.05, "HSE06-D3(BJ)": 0.96, "rev-vdW-DF2": 1.01, "RPBE": 0.45, "ωB97M-V": 0.83}, "agreement": "The slab's 4 methods with dispersion agree on the sign, and span 0.22 eV, or 21% of r²SCAN+rVV10's value. RPBE, without dispersion, has the same sign as r²SCAN+rVV10."}], "notes": ["The search met a form of the surface 0.15 eV below the one that it began from, and energies count from the lower. A state that doesn't share that form may be too high by about as much.", "HSE06-D3(BJ)'s values are less sure, since the program warned of the surface before the step and the surface after the step (dispersion reference change).", "D3's coefficients for Ni switch near these structures, by a step of about 0.07 eV for each such atom, so HSE06-D3(BJ)'s values, and any that build on them, are less sure."], "states": {"about": "All of these are r²SCAN+rVV10's, unless a key names another method. An atom's number is its place in the cell, and a bonded neighbour is any atom within about 1.3 times the sum of the covalent radii, which at a saddle can be a mere contact. Energies count from the surface before the step, with any arriving gas far away. Stiff vibrations are the harmonic ones above 1300 cm⁻¹, of the atoms around the reacting bonds alone. Atoms' moments are Hirshfeld's. A slab's gap and edges are those of the whole thin slab at its k-points, surface states and underside included, so they aren't the material's own. Where a molecule has no bound empty level, its LUMO is a state of its box. The dipole is the whole cell's, and is positive where its positive end is on top.", "in_order": [{"state": "the surface before the step", "is": "a minimum", "energy_eV": 0.0, "lengths_Å": {"O82–H98": 2.82, "O81–H98": 0.99, "O82–Ni66": 3.32, "O82–Ni67": 2.14, "O82–Ni75": 2.0}, "stiff_vibrations_per_cm": [3189, 3304], "bonded_neighbours_Å": {"Ni66": "F99 1.90, F97 1.91, O94 2.00, O93 2.00", "Ni67": "O51 2.02, O95 2.03, O94 2.04, O83 2.08, O82 2.14", "Ni75": "O91 2.00, O82 2.00, O59 2.06, O83 2.09, O90 2.09", "O81": "H98 0.99, Ni73 2.00, Ni33 2.13, Ni65 2.16, Ni74 2.16", "O82": "H100 0.99, Ni75 2.00, Ni34 2.13, Ni67 2.14, Ni74 2.18", "H98": "O81 0.99"}, "bader_charges_e": {"Ni66": 1.28, "Ni67": 1.24, "Ni75": 1.25, "O81": -1.29, "O82": -1.29, "H98": 0.64}, "moments_muB": {"cell": 0.0, "Ni66": -1.66, "Ni14": -1.61, "Ni73": 1.61, "Ni75": 1.61}, "gap_eV": {"r²SCAN+rVV10": 1.73, "HSE06-D3(BJ)": 3.59}, "band_edges_from_the_vacuum_eV": {"r²SCAN+rVV10": {"highest_filled": -5.12, "lowest_empty": -3.4}, "HSE06-D3(BJ)": {"highest_filled": -5.99, "lowest_empty": -2.4}}, "dipole_e_Å": -0.28}, {"state": "the surface after the step", "is": "a minimum", "bonded_neighbours_Å": {"Ni66": "O93 2.05, O94 2.06, O81 2.18, O50 2.20, F97 2.08", "Ni67": "O95 2.05, O94 2.06, O83 2.18, O51 2.20, F97 2.08", "Ni75": "O91 1.99, O59 2.04, O83 2.05, O90 2.08, F99 2.05", "O81": "Ni74 2.05, Ni33 2.06, Ni73 2.10, Ni65 2.10, Ni66 2.18"}, "bader_charges_e": {"Ni66": 1.3, "Ni67": 1.3, "Ni75": 1.27, "O81": -1.25}, "moments_muB": {"cell": 0.0, "Ni67": -1.63, "Ni66": -1.63, "Ni2": 1.61, "Ni3": 1.61}, "gap_eV": {"r²SCAN+rVV10": 1.69, "HSE06-D3(BJ)": 3.56}, "band_edges_from_the_vacuum_eV": {"r²SCAN+rVV10": {"highest_filled": -5.15, "lowest_empty": -3.46}, "HSE06-D3(BJ)": {"highest_filled": -6.08, "lowest_empty": -2.52}}, "dipole_e_Å": -0.39, "other_bonds_since_the_reactants": "Ni34–F99, O50–Ni66, Ni66–O81, Ni67–F97, Ni74–F99 and Ni75–F99 formed, and Ni66–F99 and Ni78–F97 parted"}, {"state": "the leaving gas", "is": "a molecule of H₂O", "lengths_Å": {"O82–H98": 0.96}, "stiff_vibrations_per_cm": [1641, 3812, 3912], "bonded_neighbours_Å": {"O82": "H100 0.96, H98 0.96", "H98": "O82 0.96"}, "bader_charges_e": {"O82": -1.14, "H98": 0.57}, "homo_lumo_gap_eV": {"r²SCAN+rVV10": 7.22, "HSE06-D3(BJ)": 7.97}}]}, "structures": {"about": "Positions in Å of the reacting groups and the atoms that hold them, with the vacuum along +z. The minima and saddles are r²SCAN+rVV10's. The slab is periodic in its plane, so two bonded atoms may be printed a cell apart.", "the surface before the step": "Ni33 13.16 1.50 8.06; Ni34 13.16 4.37 8.06; O50 11.74 2.93 7.99; O51 11.74 5.85 8.07; O59 14.66 5.85 8.08; Ni65 11.69 -0.05 10.09; Ni66 10.67 2.93 11.38; Ni67 11.69 5.91 10.09; Ni73 14.73 -0.08 10.13; Ni74 14.80 2.93 10.06; Ni75 14.73 5.94 10.13; O81 13.33 1.35 10.18; O82 13.33 4.52 10.18; O83 13.19 7.35 10.12; O90 16.15 4.41 10.11; O91 16.15 7.36 10.12; O93 10.24 1.38 10.18; O94 10.24 4.48 10.19; O95 10.25 7.34 10.11; F97 8.88 2.93 12.06; H98 12.97 1.84 10.95; F99 12.47 2.93 11.98; H100 12.97 4.02 10.95", "the surface after the step": "Ni33 13.19 1.48 8.09; Ni34 13.19 4.40 7.99; O50 11.74 2.94 8.10; O51 11.74 5.86 8.10; O59 14.67 5.86 8.06; Ni65 11.72 0.02 10.11; Ni66 11.61 2.99 10.29; Ni67 11.61 5.80 10.29; Ni73 14.64 -0.01 10.11; Ni74 14.75 2.85 10.10; Ni75 14.75 5.95 10.10; O81 13.20 1.51 10.15; O83 13.20 7.29 10.15; O90 16.13 4.40 10.12; O91 16.15 7.36 10.12; O93 10.25 1.47 10.13; O94 10.13 4.40 9.99; O95 10.25 7.33 10.13; F97 11.84 4.39 11.80; F99 13.41 4.40 10.00"}, "notes_on_the_results": {"doubts": ["The program warned of the lowest product in HSE06-D3(BJ) (dispersion reference change)."]}, "run_times": ["search for the lowest product with the learned potential PET-MAD and D3(BJ), 3 runs (98 to 100 atoms): 152 to 217 s each on 16 vCPUs (AMD EPYC, Intel Xeon).", "r²SCAN+rVV10 relaxation, with the learned potential PET-MAD choosing the steps, 14 runs (96 to 100 atoms): 233 to 621 s each on 16 vCPUs (AMD EPYC, Intel Xeon).", "r²SCAN+rVV10 single point, with a search for lower electronic states, 14 runs (96 to 100 atoms): 427 to 1,250 s each on 16 vCPUs (AMD EPYC, AMD EPYC 9755, Intel Xeon).", "r²SCAN+rVV10 relaxation of a molecule in the DFT code, with the learned potential PET-MAD choosing the steps, 2 runs (2 to 3 atoms): 11 to 53 s each on 8 vCPUs (AMD EPYC, Intel Xeon).", "r²SCAN+rVV10 single point of a molecule in the DFT code, with a search for lower electronic states, 2 runs (2 to 3 atoms): 17 to 58 s each on 8 vCPUs (AMD EPYC, Intel Xeon).", "relaxations with the learned potential PET-MAD and D3(BJ), 3 runs (97 to 100 atoms): 218 to 494 s each on 8 vCPUs (AMD EPYC).", "search for the step's paths with the learned potential PET-MAD and D3(BJ), 2 runs (100 atoms): 1,811 to 3,146 s each on 16 vCPUs (AMD EPYC).", "starts for a second search with the learned potential PET-MAD and D3(BJ), 2 runs (100 atoms): 213 to 349 s each on 8 vCPUs (AMD EPYC, Intel Xeon).", "searches for saddles and their ends with a learned potential, and not DFT, 2 runs (100 atoms): 113 to 175 s each on one shared H100.", "r²SCAN+rVV10 search for saddles and their ends in the DFT code, with the learned potential PET-MAD choosing the steps, 2 runs (100 atoms): 1,437 to 2,366 s each on 16 vCPUs (Intel Xeon).", "first guesses at the step's saddles with the learned potential PET-MAD and D3(BJ) (100 atoms): 322 s on 16 vCPUs (AMD EPYC).", "relaxations with a learned potential, and not DFT (97 atoms): 10 s on one shared H100.", "checks of the proposed structures with the learned potential PET-MAD and D3(BJ) (100 atoms): 35 s on 8 vCPUs (AMD EPYC).", "rev-vdW-DF2 single point, with a search for lower electronic states, 3 runs (97 to 100 atoms): 325 to 1,075 s each on 16 vCPUs (AMD EPYC, Intel Xeon).", "RPBE single point, with a search for lower electronic states, 3 runs (97 to 100 atoms): 411 to 858 s each on 16 vCPUs (Intel Xeon).", "HSE06-D3(BJ) single point, with a search for lower electronic states, 3 runs (97 to 100 atoms): 24 to 28 s each on one H100.", "ωB97M-V single point, with a search for lower electronic states, 3 runs (97 to 100 atoms): 56 to 62 s each on one H100.", "rev-vdW-DF2 single point of a molecule in the DFT code, with a search for lower electronic states (3 atoms): 13 s on 8 vCPUs (AMD EPYC 9755).", "RPBE single point of a molecule in the DFT code, with a search for lower electronic states (3 atoms): 7 s on 8 vCPUs (AMD EPYC 9755).", "HSE06-D3(BJ) single point of a molecule in the DFT code, with a search for lower electronic states (3 atoms): 13 s on 8 vCPUs (AMD EPYC 9755).", "ωB97M-V single point of a molecule in the DFT code, with a search for lower electronic states (3 atoms): 47 s on 8 vCPUs (AMD EPYC 9755).", "r²SCAN+rVV10 force constants by finite differences in the DFT code, 2 runs (97 to 100 atoms): 2,374 to 2,755 s each on 16 vCPUs (Intel Xeon).", "r²SCAN+rVV10 force constants by finite differences in the DFT code (3 atoms): 59 s on 8 vCPUs (AMD EPYC 9755)."]}